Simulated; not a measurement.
{"formula": "Zn2Ti2SnO7", "space_group": "Cmcm", "property": "Bader charges", "method": {"name": "r²SCAN, with Bader's analysis of the density", "program": "our DFT code", "known_error": "In our tests on over 100 crystals, our DFT code's and VASP's mean charges of an element differed by 0.01 e in the median, and by about 0.3 e at most, in perchlorates, where our DFT code's match a calculation with all the electrons."}, "notes": ["Sites are numbered by element in the order of the structure's list, and are given only where an element's atoms differ by 0.05 e or more.", "A Bader charge is not an oxidation state: in a salt it's usually smaller, and in an alloy it also counts how the atoms share the space.", "Our own script averages the atoms' charges, and gives any maximum of the density on a bond between two like atoms of a non-metal or metalloid to those atoms.", "The values leave out spin–orbit coupling.", "The remaining notes are on the crystal's structure and ground state.", "The gap in r²SCAN is typically 20 to 30% too narrow, by our tests."], "values": {"mean_charges_e": {"Zn": 1.34, "Ti": 2.22, "Sn": 1.52, "O": -1.24}, "charges_of_unlike_sites_e": {"O1": -1.3, "O2": -1.23, "O3": -1.23}, "mean_basin_volumes_Å3": {"Zn": 10.4, "Ti": 8.4, "Sn": 20.3, "O": 15.0}}, "structure": {"cell": {"a": 14.017, "b": 7.145, "c": 6.522}, "sites": [["Zn", "8e", 0.1945, 0, 0], ["Ti", "8g", 0.1162, 0.3653, 0.25], ["Sn", "4c", 0, 0.8146, 0.25], ["O", "4c", 0, 0.5113, 0.25], ["O", "8g", 0.2301, 0.4868, 0.25], ["O", "16h", 0.1136, 0.2233, 0.0238]], "relaxed_in": "r²SCAN", "starting_structure": "a calculated one from the Alexandria database"}, "ground_state": {"method": "r²SCAN", "program": "our DFT code", "energy_above_hull_meV_per_atom": 112, "magnetic_order": "none"}, "run_times": {"this_property": ["Our DFT code, r²SCAN single point with Bader charges (24 atoms, 128 k-points): 14 s on 16 vCPUs (AMD EPYC)."]}}